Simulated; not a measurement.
{"formula": "RbCrSe2", "space_group": "R3m", "property": "refractive index and optical absorption", "method": {"name": "r²SCAN by independent particles, moved to HSE06's gap, without excitons, local fields, phonons or spin–orbit coupling", "program": "dft", "known_error": "We have no test on magnets, and in our tests on 54 other crystals with direct gaps over 1.2 eV, it missed the refractive index measured below the gap by 3% on average."}, "notes": ["In a magnet one shift for all transitions is crude, and those within an ion's own shell, which colour many such crystals, are missing.", "HSE06 can open a false gap in a magnetic chalcogenide, pnictide or intermetallic compound of V, Cr, Fe, Co or Ni that is really a metal, or make a real gap far too wide: in one of our tests three times the measured one.", "The onsets share the error of HSE06's gap. In our tests on 44 magnetic insulators of 3d metals, HSE06 missed the measured gap, mostly an edge of absorption, by 0.7 eV on average, and was usually too wide.", "Coordinates of k are in the reciprocal axes of the conventional cell.", "The remaining notes are on the crystal's structure and ground state.", "r²SCAN can choose the wrong magnetic order, or give one to a crystal that really has none."], "caution": "The crystal's structure or ground state is in some doubt; see the notes after the results.", "structure": {"cell": {"a": 3.85, "c": 23.262}, "sites": [["Rb", "3a", 0, 0, 0], ["Cr", "3a", 0, 0, 0.1682], ["Se", "3a", 0, 0, 0.5586], ["Se", "3a", 0, 0, 0.7773]], "relaxed_in": "r²SCAN", "starting_structure": "a calculated one from the Materials Project"}, "values": {"refractive_index_at_long_wavelengths": 2.64, "electronic_permittivity": 6.97, "refractive_index_at_589_nm": 3.26, "refractive_index_at_589_nm_by_polarisation": {"across c": 3.45, "along c": 2.82}, "birefringence_at_long_wavelengths": 0.271, "birefringence_at_589_nm": 0.632, "abbe_number": null, "onset_of_direct_absorption_at_1_per_μm_eV": 2.14, "onset_above_band_gap_eV": 0.51, "onset_of_direct_absorption_at_10_per_μm_eV": 2.37, "direct_absorption_at_589_nm_per_μm": 0, "efficiency_of_an_ideal_solar_cell_0.5_μm_thick_by_direct_absorption_percent": 14.0}, "ground_state": {"method": "r²SCAN", "program": "dft", "energy_above_hull_meV_per_atom": 0, "magnetic_order": "ferromagnetic", "kind_of_order_is_decided_in_this_method": false}, "notes_on_the_results": {"notes": ["Every transition is moved up by 0.57 eV, which makes the least direct gap 2.14 eV, as in HSE06. The band gap in HSE06 is 1.63 eV, and without phonons nothing is absorbed between the two.", "The transition across r²SCAN's least direct gap, at a point near k = (0, 0.2, 0.93), is weak: its Kane energy 2|p|²/m is 0.86 eV, as a mean over polarisations (1.3 across c and 0.00 along c). The first transition at that point whose mean Kane energy is 1 eV or more lies 0.41 eV higher.", "The polarisations' onsets lie close together: their spread, from where one reaches 1 per μm to where all do, is 0.06 eV.", "Up to 9 eV, the mean ε₂, smoothed by 0.1 eV, has peaks of 7.3 at 3.0 eV, 8.1 at 4.4 eV, 5.8 at 6.0 eV and 4.5 at 7.4 eV.", "The mean index rises by 0.4559 from 656 to 486 nm, for an Abbe number of 5.0, which doesn't count, since the crystal absorbs at or near those wavelengths.", "Sunlight (AM1.5G) offers 24.6 mA/cm² above the band gap of 1.63 eV, of which a film 500 nm thick on a mirror, with no reflection at its front, absorbs 11.6 by direct transitions. With only the radiative loss of a perfect absorber with that gap, a film's efficiency would be 14.0%. With so indirect a gap a real film also absorbs with a phonon's help, as silicon does, and could be far more efficient.", "The remaining notes are on the crystal's structure and ground state.", "The magnetic order is undecided, since the lowest states are too close to rank with confidence.", "The gap depends on the order: in r²SCAN and on the same k-points, another state, with opposed spins and no net moment, has a gap that is 0.14 eV wider.", "Without a U, the gap in r²SCAN of a compound with moments on an open d shell can be several times too narrow."]}, "run_times": {"this_property": ["HSE06 single point with band energies (4 atoms, 81 k-points, bands at 4 k-points, spin-polarised): 20 s on 16 vCPUs (AMD EPYC).", "PBEsol+U single point (4 atoms, 32 k-points, spin-polarised): 3 s on 4 vCPUs (Intel Xeon 6975P-C).", "HSE06 single point (4 atoms, 81 k-points, spin-polarised): 12 s on 16 vCPUs (AMD EPYC).", "r²SCAN single point with independent-particle optics (4 atoms, 400 k-points, 53 bands, k·p interpolation between the k-points, spin-polarised): 55 s on 4 vCPUs (Intel Xeon).", "r²SCAN single point with independent-particle optics (4 atoms, 400 k-points, 1 k-point for the optics, 13 empty bands, spin-polarised): 43 s on 4 vCPUs (Intel Xeon).", "Together these used 15 vCPU-minutes."]}}